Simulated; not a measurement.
{"formula": "ZrCu2P2", "space_group": "Cmcm", "property": "orbital make-up of the electronic states", "method": {"name": "r²SCAN, with Löwdin's projections of the states", "program": "our DFT code", "known_error": "In our tests on 61 crystals, our DFT code and VASP agreed within 0.05 eV on a centre and 1 point on a share nine times in ten, but another choice of orbitals often changes a share by 10 to 60% of itself, and typically moves a centre by 0.1 eV, or by 0.3 for an early metal's d and 0.7 for a metal's p."}, "notes": ["Our DFT code projects the states on free atoms' orbitals, made orthogonal by Löwdin's method, and our own script averages over energy, so counts and shares are approximate.", "A shell's centre is the mean energy of the middle 80% of its filled states, over all its element's atoms, and its marks are the means around their 10% and 90% points. Its count includes its share of the bonds, so a formally empty shell has one too.", "Energies are from the Fermi level, and states are counted down to −12 eV, or −17 for Zr 4d and P 3p. A shell may have gaps between its marks, so its centre is a mean and needn't be a level. Weight in a distant band can pull a mark far out, and the centre too.", "Densities of states are of both spins, and are converged to about 5%, except beside narrow peaks and in dips. Those at the Fermi level are averaged over about 0.1 eV, so beside a steep edge they take in its tail.", "The rest of the states lies in shells that aren't named, such as most elements' outer s, or in no orbital, as between the atoms. Most metals' empty p shells aren't projected on, so their neighbours' counts and shares take in part of that weight."], "values": {"filled_shells": {"Zr 4d": {"electrons_per_atom": 3.2, "centre_eV": -3.65, "lower_mark_eV": -9.3, "upper_mark_eV": -0.8}, "Cu 3d": {"electrons_per_atom": 9.7, "centre_eV": -3.39, "lower_mark_eV": -4.9, "upper_mark_eV": -2.0}, "P 3p": {"electrons_per_atom": 3.7, "centre_eV": -4.6, "lower_mark_eV": -8.0, "upper_mark_eV": -1.5}}, "states_at_the_fermi_level_per_eV_per_atom": 0.26, "mean_states_per_eV_per_atom_in_ranges_from_the_fermi_level": {"−1.5 to 0 eV": 0.33, "−0.3 to 0 eV": 0.25, "0 to 0.3 eV": 0.25, "0 to 1.5 eV": 0.29}, "shares_at_the_fermi_level_percent": {"Zr 4d": 33, "P 3p": 27, "Cu 3d": 13, "the rest": 27}, "states_at_the_fermi_level_per_eV_per_atom_of_its_element": {"Zr 4d": 0.42, "Cu 3d": 0.084, "P 3p": 0.17}}, "structure": {"cell": {"a": 3.575, "b": 22.259, "c": 3.587}, "sites": [["Zr", "4c", 0, 0.1576, 0.25], ["Cu", "4c", 0, 0.5425, 0.25], ["Cu", "4c", 0, 0.9588, 0.25], ["P", "4c", 0, 0.3881, 0.25], ["P", "4c", 0, 0.7499, 0.25]], "relaxed_in": "r²SCAN", "starting_structure": "a calculated one from the Alexandria database"}, "ground_state": {"method": "r²SCAN", "program": "our DFT code", "energy_above_hull_meV_per_atom": 79, "magnetic_order": "none"}, "notes_on_the_results": {"notes": ["Within 1.5 eV of the Fermi level the density of states, per eV and atom and averaged over about 0.1 eV, is highest (0.54) at the upper end of that range. Within 1.5 eV of the Fermi level it is lowest (0.22) at +0.40 eV.", "The remaining notes are on the crystal's structure and ground state.", "The crystal lies 79 meV per atom above another structure of this formula, one from the Materials Project in space group P-3m1."]}, "run_times": {"this_property": ["Our DFT code, r²SCAN single point with density of states (10 atoms, 10×10×10 k-mesh, 6,498-point k-mesh for the density of states): 44 s on 16 vCPUs (AMD EPYC)."]}}